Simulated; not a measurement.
{"formula": "Ba6Sr2Mg", "space_group": "C2/m", "property": "electric field gradients and quadrupole couplings", "method": {"name": "r²SCAN", "program": "dft", "known_error": "In our tests on 74 crystals, none a known magnet or with a U, 83 quadrupole couplings lay typically 10% from the measured ones, but small ones can be far off, and in four salts with nearly degenerate d orbitals Fe's Mössbauer splittings were mostly 1.6 to 3 times too large."}, "notes": ["The gradients are those of the magnetic state, whose order, uneven filling of the orbitals or slight distortion can give a site a gradient or an asymmetry that the structure's symmetry forbids."], "caution": "Some of these results are doubtful; see the notes after them.", "values": {"sites": null}, "structure": {"cell": {"a": 21.356, "b": 4.424, "c": 11.454, "beta": 99.1}, "sites": [["Ba", "4i", 0.1451, 0, 0.4551], ["Ba", "4i", 0.2811, 0, 0.1848], ["Ba", "4i", 0.4013, 0, 0.9084], ["Sr", "4i", 0.0386, 0, 0.751], ["Mg", "2d", 0, 0.5, 0.5]], "relaxed_in": "r²SCAN", "starting_structure": "a calculated one from the Alexandria database"}, "ground_state": {"method": "r²SCAN", "program": "dft", "energy_above_hull_meV_per_atom": 15, "magnetic_order": "antiferromagnetic"}, "notes_on_the_results": {"notes": ["The gradients are for atoms at rest. Vzz is the tensor's principal value of largest size, in 10²¹ V/m², and η its asymmetry. C_Q is the size of eQVzz/h, for ²⁵Mg, which has spin 5/2 and Q = +199 mb (Stone, IAEA, INDC(NDS)-0833, 2021). A site's number counts its element's sites in the structure's order. None is given as a value, since a gradient at Mg didn't settle.", "The gradient at Mg didn't settle, since its Vzz of about +0.32 changes by 0.18 on a coarser mesh of k-points.", "Vzz at other sites: Ba1 −1.68 (with η = 0.87, so of unsure sign), Ba2 −2.17, Ba3 +3.62 (with η = 0.98, so of unsure sign), Sr +4.35. Vzz at Ba1 is unsure, since it changes much with the k-points.", "At another element's site that isn't called unsure, a coarser mesh of k-points may change the gradient by up to a quarter, or by 0.04 × 10²¹ V/m² where it is small.", "The remaining notes are on the crystal's structure and ground state.", "Only some starts reach its moments, and DFT often gives such a metal moments that the real one lacks, so this one's may not be real."]}, "run_times": {"this_property": ["r²SCAN single point with electric field gradients, with its SCF unconverged, 3 runs (18 atoms, spin-polarised): from 18 min (96 k-points) to 55 min (216 k-points) on 16 vCPUs, summing to 95 min.", "r²SCAN single point with electric field gradients, 2 runs (18 atoms, spin-polarised): 26 min (96 k-points) and 63 min (216 k-points) on 32 vCPUs (Intel Xeon).", "Together these used 73 vCPU-hours."]}}